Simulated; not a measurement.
{"series": "Ru(0001) | about 7.5 N atoms per nm² | another conductor", "what_changes": "that conductor, and with it the match of the lattices", "about": "These values are gathered from the members' own records, and the series may have further members that aren't given here. A pair of members is compared in the methods that have both. The methods disagree on it if two put it in opposite orders, each by more than any stated margin, and it's otherwise too close to tell if one is within that margin. Signs are counted likewise. A percentage is null where the mean size is within the margin. Agreement between methods doesn't show that they're right.", "quantities": [{"quantity": "the specific resistance at 300 K, in fΩ m²", "methods_and_checks": [{"for": ["Cu(111)", "Mo(110)", "NiAl(110)", "Rh(111)", "Ru(0001)", "RuAl(110)"], "about": "Landauer transmission at zero bias between perfect leads, by plane-wave DFT, with every method on one structure. The value is 1/G − (1/G₁ + 1/G₂)/2, where G₁ and G₂ are the ballistic conductances of the two leads alone. A join with foreign atoms is in the lowest form that was found with the conductors' faces free to rearrange, and not as a process would leave it. Leads of one conductor are aligned or twinned, so their clean join has no ordinary grain boundary and little or no resistance, whereas two conductors' has its own. Its values can differ twofold between nearly tied forms, or between repeats. This method missed its lab check. On sharp joins of 27 pairs of elemental metals, the main method differed from the resistances measured in cold, mostly sputtered multilayers by a factor of 1.8 on average, with 16 too high, and several off by over threefold. A magnet counted by a quarter of the sum of its two spins' resistances. Without the 4 pairs that mix most in those samples the mean factor was 1.6. Where two pairs' measurements differ by over 75%, it ordered them rightly 83% of the time. Through a layer of h-BN it was many orders of magnitude under the one measurement, whose transferred sheet may not have been in clean contact. We found no usable measurement for a conducting liner, a residue or a compound's join."}, {"for": ["Co(0001)"], "about": "Landauer transmission at zero bias between perfect leads, by plane-wave DFT, with every method on one structure. The value is 1/G − (1/G₁ + 1/G₂)/2, where G₁ and G₂ are the ballistic conductances of the two leads alone. In a magnet each spin's resistance is found alone, and the two are combined in parallel. A join with foreign atoms is in the lowest form that was found with the conductors' faces free to rearrange, and not as a process would leave it. Leads of one conductor are aligned or twinned, so their clean join has no ordinary grain boundary and little or no resistance, whereas two conductors' has its own. Its values can differ twofold between nearly tied forms, or between repeats. This method missed its lab check. On sharp joins of 27 pairs of elemental metals, the main method differed from the resistances measured in cold, mostly sputtered multilayers by a factor of 1.8 on average, with 16 too high, and several off by over threefold. A magnet counted by a quarter of the sum of its two spins' resistances. Without the 4 pairs that mix most in those samples the mean factor was 1.6. Where two pairs' measurements differ by over 75%, it ordered them rightly 83% of the time. Through a layer of h-BN it was many orders of magnitude under the one measurement, whose transferred sheet may not have been in clean contact. We found no usable measurement for a conducting liner, a residue or a compound's join."}], "members": [{"member": "Cu(111)", "note": "It has 6.8 per nm². 13:12 cells of Cu:Ru, with their closest rows 16° apart and strains of up to 1.4%. From the bottom up, the repeat's layers of atoms around the N are 13 Cu / 13 Cu / 5 N / 12 Ru / 12 Ru, with 2.1, 1.4, 1.2 and 2.2 Å between their mean heights. The plane there that the fewest bonds between the leads' atoms cross has 36% as many as in the lower crystal, counting a bond as fading from 2.72 to 3.04 Å. Other forms, in r²SCAN: 1.15 (0.01 J/m² higher) and 1.12 (0.01 J/m² higher).", "r²SCAN": 1.13, "PBEsol": 1.12, "LAK": 1.16}, {"member": "Co(0001)"}, {"member": "Mo(110)", "note": "It has 7.2 per nm². 14:15 cells of Mo:Ru, with their closest rows 11° apart and strains of up to 1.4%. From the bottom up, the repeat's layers of atoms around the N are 14 Mo / 14 Mo / 7 N / 15 Mo / 15 Ru, with 2.3, 1.3, 1.3 and 2.2 Å between their mean heights. The plane there that the fewest bonds between the leads' atoms cross has 38% as many as in the lower crystal, counting a bond as fading from 2.77 to 3.1 Å. Other forms, in r²SCAN: 1.2 (0.01 J/m² higher) and 1.23 (0.02 J/m² higher).", "r²SCAN": 1.17, "PBEsol": 1.1, "LAK": 1.25}, {"member": "NiAl(110)", "note": "It has 7.3 per nm². 13:7 cells of Ru:NiAl, with their closest rows 0° apart and strains of up to 1.1%. From the bottom up, the repeat's layers of atoms around the N are 13 Ru / 13 Ru / 6 Al + 6 Ni + 3 N (over 1.1 Å) / 3 N / 7 Al + 7 Ni / 7 Al + 7 Ni, with 2.1, 2.0, 1.2, 1.1 and 2.0 Å between their mean heights. The plane there that the fewest bonds between the leads' atoms cross has 74% as many as in the lower crystal, counting a bond as fading from 2.72 to 3.03 Å. Other forms, in r²SCAN: 1.49 (0.01 J/m² higher) and 1.56 (0.02 J/m² higher).", "r²SCAN": 1.54, "PBEsol": 1.51, "LAK": 1.57}, {"member": "Rh(111)", "note": "It has 7.1 per nm². 9:9 cells of Ru:Rh, with their closest rows 0° apart and strains of up to 0.3%. From the bottom up, the repeat's layers of atoms around the N are 9 Ru / 9 Ru / 3 N / 1 N / 9 Rh / 9 Rh, with 2.2, 1.0, 0.7, 0.9 and 2.3 Å between their mean heights. The plane there that the fewest bonds between the leads' atoms cross has 33% as many as in the lower crystal, counting a bond as fading from 2.77 to 3.09 Å. Other forms, in r²SCAN: 0.85 (0.02 J/m² higher) and 0.778 (0.04 J/m² higher).", "r²SCAN": 0.852, "PBEsol": 0.825, "LAK": 0.889}, {"member": "Ru(0001)", "note": "It has 7.0 per nm². From the bottom up, the repeat's layers of atoms around the N are 9 Ru / 9 Ru / 4 N / 9 Ru / 9 Ru, with 2.1, 1.3, 1.3 and 2.1 Å between their mean heights. The plane there that the fewest bonds between the leads' atoms cross has 28% as many as in the lower crystal, counting a bond as fading from 2.72 to 3.04 Å. Other forms, in r²SCAN: 0.539 (0.04 J/m² higher) and 0.759 (0.07 J/m² higher).", "r²SCAN": 0.572, "PBEsol": 0.561, "LAK": 0.59}, {"member": "RuAl(110)", "note": "It has 7.2 per nm². 15:8 cells of Ru:RuAl, with their closest rows 0° apart and strains of up to 2.0%. From the bottom up, the repeat's layers of atoms around the N are 15 Ru / 15 Ru / 6 N / 7 Al + 7 Ru / 1 N / 8 Al + 8 Ru / 8 Al + 8 Ru, with 2.1, 1.2, 1.2, 1.0, 1.2 and 2.1 Å between their mean heights. The plane there that the fewest bonds between the leads' atoms cross has 51% as many as in the lower crystal, counting a bond as fading from 2.72 to 3.04 Å. Other forms, in r²SCAN: 1.53 (0.04 J/m² higher) and 1.65 (0.04 J/m² higher).", "r²SCAN": 1.67, "PBEsol": 1.58, "LAK": 1.77}]}, {"quantity": "the least work of separation that was found, with the foreign atoms free to take either face, in J/m²", "methods_and_checks": ["Plane-wave DFT, at 0 K, with the other methods as single points. A join with foreign atoms is in the lowest form that was found with the conductors' faces free to rearrange, and not as a process would leave it. Leads of one conductor are aligned or twinned, so their clean join has no ordinary grain boundary and little or no resistance, whereas two conductors' has its own. Its values can differ twofold between nearly tied forms, or between repeats. The work of separation is the least that was found for a cut at the join, with the foreign atoms free to take any place on either face, so a fast crack may need more. The leads' atoms only relax after each such move, though that can rebuild a face. None comes from or goes to the bulk on parting, so the faces keep any vacancies of the join. Works of adhesion missed our lab check, on 12 similar pairs, nearly all with Cu. Clean cells at 0 K differed from the measurements, most of which were made hot, by 99% of their size on average (10 too high)."], "members": [{"member": "Cu(111)", "note": "It has 6.8 per nm². 13:12 cells of Cu:Ru, with their closest rows 16° apart and strains of up to 1.4%. From the bottom up, the repeat's layers of atoms around the N are 13 Cu / 13 Cu / 5 N / 12 Ru / 12 Ru, with 2.1, 1.4, 1.2 and 2.2 Å between their mean heights. The plane there that the fewest bonds between the leads' atoms cross has 36% as many as in the lower crystal, counting a bond as fading from 2.72 to 3.04 Å.", "r²SCAN": 2.15, "PBEsol": 2.3, "RPBE": 1.29}, {"member": "Co(0001)"}, {"member": "Mo(110)", "note": "It has 7.2 per nm². 14:15 cells of Mo:Ru, with their closest rows 11° apart and strains of up to 1.4%. From the bottom up, the repeat's layers of atoms around the N are 14 Mo / 14 Mo / 7 N / 15 Mo / 15 Ru, with 2.3, 1.3, 1.3 and 2.2 Å between their mean heights. The plane there that the fewest bonds between the leads' atoms cross has 38% as many as in the lower crystal, counting a bond as fading from 2.77 to 3.1 Å. On parting, 8 Mo of the leads moved by over 1 Å (up to 1.9), and the work includes whatever that rebuilding gains.", "r²SCAN": 3.85, "PBEsol": 4.34, "RPBE": 3.08}, {"member": "NiAl(110)", "note": "It has 7.3 per nm². 13:7 cells of Ru:NiAl, with their closest rows 0° apart and strains of up to 1.1%. From the bottom up, the repeat's layers of atoms around the N are 13 Ru / 13 Ru / 6 Al + 6 Ni + 3 N (over 1.1 Å) / 3 N / 7 Al + 7 Ni / 7 Al + 7 Ni, with 2.1, 2.0, 1.2, 1.1 and 2.0 Å between their mean heights. The plane there that the fewest bonds between the leads' atoms cross has 74% as many as in the lower crystal, counting a bond as fading from 2.72 to 3.03 Å. On parting, 3 Al + 2 Ni of the leads moved by over 1 Å (up to 1.3), and the work includes whatever that rebuilding gains.", "r²SCAN": 2.58, "PBEsol": 2.82, "RPBE": 2.0}, {"member": "Rh(111)", "note": "It has 7.1 per nm². 9:9 cells of Ru:Rh, with their closest rows 0° apart and strains of up to 0.3%. From the bottom up, the repeat's layers of atoms around the N are 9 Ru / 9 Ru / 3 N / 1 N / 9 Rh / 9 Rh, with 2.2, 1.0, 0.7, 0.9 and 2.3 Å between their mean heights. The plane there that the fewest bonds between the leads' atoms cross has 33% as many as in the lower crystal, counting a bond as fading from 2.77 to 3.09 Å.", "r²SCAN": 2.87, "PBEsol": 3.09, "RPBE": 2.05}, {"member": "Ru(0001)", "note": "It has 7.0 per nm². From the bottom up, the repeat's layers of atoms around the N are 9 Ru / 9 Ru / 4 N / 9 Ru / 9 Ru, with 2.1, 1.3, 1.3 and 2.1 Å between their mean heights. The plane there that the fewest bonds between the leads' atoms cross has 28% as many as in the lower crystal, counting a bond as fading from 2.72 to 3.04 Å.", "r²SCAN": 3.14, "PBEsol": 3.55, "RPBE": 2.3}, {"member": "RuAl(110)", "note": "It has 7.2 per nm². 15:8 cells of Ru:RuAl, with their closest rows 0° apart and strains of up to 2.0%. From the bottom up, the repeat's layers of atoms around the N are 15 Ru / 15 Ru / 6 N / 7 Al + 7 Ru / 1 N / 8 Al + 8 Ru / 8 Al + 8 Ru, with 2.1, 1.2, 1.2, 1.0, 1.2 and 2.1 Å between their mean heights. The plane there that the fewest bonds between the leads' atoms cross has 51% as many as in the lower crystal, counting a bond as fading from 2.72 to 3.04 Å.", "r²SCAN": 3.15, "PBEsol": 3.45, "RPBE": 2.39}]}]}